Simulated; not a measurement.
{"property": "migration barrier of a dopant or an impurity", "host": "HfSiO4", "host_structure": "zircon-type", "guest": "Ga", "defect": "interstitial Ga", "charge": 3, "unpaired_electrons": 0, "choice_of_charge": "A rough first look in r²SCAN tried the charges +3 and +1. This one was taken as the lowest of those over part of the gap. It needn't be the stable one at a given Fermi level.", "definition": "The highest point of the lowest path that was found on which the guest can travel without end in at least one direction, counted from the defect's lowest form (a form is a relaxed local minimum), at a fixed charge and spin. As for diffusion in equilibrium, the path needn't pass through that form, though a guest that starts there has to get out of it first. The guest may take a host atom's site while that atom stays beside it (within 3.3 Å for the lowest form, unless the path has a lower one, and about 4.7 Å on the way, or 0.3 Å more in the larger cell). It leaves out the energy to form the defect, and any trapping at others.", "method": "Plane-wave PAW DFT in our DFT code, on the host's r²SCAN lattice, with the supercell fixed and all atoms free. Forms were relaxed from many starts and joined by climbing-image elastic bands, in r²SCAN at 420 eV, in 96 sites with one mean-value k-point. The search then went on from its low forms and hops in 324 sites with the Γ point. In all it took 75 relaxations and 40 bands in r²SCAN. r²SCAN's barrier is from single points on the deciding structures, at 520 eV with one mean-value k-point. HSE06's adds to each of those the change from r²SCAN to HSE06 in the 96-site cell, where both relaxed the forms and the bands. HSE06 had no search of its own. The barrier has no spin polarisation. Single points at 420 eV, with the searches' k-points, then tested the lowest form and the highest saddle against r²SCAN's triplet and, if that lay under 2.5 eV above, against a start with opposite spins. Warnings about magnetism can come from those. A charged cell has a uniform background, and no correction, which would nearly cancel in a barrier. There is no zero-point, thermal, spin–orbit or added dispersion term.", "known_errors": "Against measured barriers of interstitials, r²SCAN missed 13 in covalent semiconductors, mostly silicon, by 0.11 eV on average (at worst 0.75 too low); 5 of H, Li and He in TiO₂, SnO₂ and In₂O₃ by 0.42 eV on average (at worst 1.15 too low); and 10 loosely measured ones, most in nitrides, by 0.43 eV on average (at worst 1.15 too low). HSE06 did about as well. None was of a halogen or in HfO₂, ZrO₂ or Al₂O₃, and a measured barrier can include trapping or be along a harder direction. The search can miss a lower form or path. A second one, with other random starts and twice the effort, moved 3 of 97 barriers by over 0.1 eV. VASP, on the same structures, came within 0.02 eV of 18 r²SCAN barriers of closed-shell defects in hosts with a gap, on average, and 0.11 at worst.", "migration_barrier_eV": {"r2SCAN": 0.32, "HSE06": 0.33}, "r2SCAN_barrier_is_for_travel": "along [0 0 1]", "directions": {"about": "These are r²SCAN's as relaxed, and those by extent count from form A. Directions and planes are in the conventional cell, and stand for their equivalents, which together may span more dimensions than one path does. All but the lowest had a lighter search, and so are upper bounds.", "r2SCAN_barriers_by_extent_of_travel_eV": {"along [0 0 1]": 0.32, "in all three dimensions": 1.79}}, "path": {"about": "Structures and energies here are r²SCAN's as relaxed, before the final single points, and energies count from form A. A letter stands for all of a form's copies by symmetry, and a hop may be taken either way. Up to five of the lowest forms are listed, with those on the path. Other atoms than those named may lie well off their sites.", "forms": {"A": {"r2SCAN_energy_eV": 0.0, "is": "Ga between the sites. Nearest to the guest are 6 O at 1.87 to 2.04 Å."}, "B": {"r2SCAN_energy_eV": 0.69, "is": "Ga between the sites. Nearest to the guest are 4 O at 1.75 to 1.88 Å."}}, "hops": [{"hop": 1, "between": ["A", "A"], "largest_moves": "Ga by 1.5 Å", "r2SCAN_energies_along_it_eV": [0.0, 0.19, 0.32, 0.19, 0.0], "is_the_highest": true}], "a_sequence_of_hops_that_repeats": [1], "at_the_highest_saddle": "Nearest to the guest are 4 O at 1.82 to 1.87 Å."}, "r2SCAN_as_relaxed_by_sites_in_the_supercell_eV": {"96": 0.32, "324": 0.32, "96, for the larger cell's form and saddle": 0.32}, "structures": {"about": "The cells are the host's r²SCAN ones. The atoms are those within 4.5 Å of the guest, in Å from it, as r²SCAN relaxed them. The saddle needn't lie beside the lowest form.", "space_group": "I4_1/amd (141)", "conventional_cell_ang": [[6.582, 0.0, 0.0], [0.0, 6.582, 0.0], [0.0, 0.0, 5.971]], "supercell_ang": [[-9.872, 9.872, 8.957], [9.872, -9.872, 8.957], [9.872, 9.872, -8.957]], "lowest_form": ["Ga 0.00 0.00 0.00", "O 1.82 -0.29 0.30", "O -1.82 -0.30 -0.31", "O -0.39 1.58 1.13", "O 0.39 1.57 -1.14", "O -0.36 -1.35 1.49", "O 0.35 -1.35 -1.49", "Si -1.80 -1.62 0.74", "Si 1.80 -1.62 -0.75", "Hf -1.85 1.94 -0.84", "Hf 1.86 1.94 0.83", "O 1.69 0.58 2.62", "O -1.69 0.58 -2.63", "Si -1.65 1.74 2.23", "Hf 1.74 -1.56 2.29", "Si 1.65 1.73 -2.23", "Hf -1.74 -1.56 -2.30", "O -1.78 -2.75 -0.37", "O 1.78 -2.75 0.37", "O -2.84 1.82 1.13", "O 2.84 1.82 -1.14", "O -1.67 0.52 3.29", "O 1.67 0.52 -3.30", "O -2.87 -1.58 1.90", "O 2.87 -1.58 -1.91", "O -1.62 3.88 -0.33", "O 1.62 3.88 0.32", "O 1.68 3.01 2.67", "O -1.67 3.01 -2.67", "O 0.42 -1.50 4.08", "O -3.80 1.81 -1.19", "O 3.81 1.81 1.18", "O -0.42 -1.50 -4.09", "O 3.75 -1.50 1.83", "O -3.74 -1.50 -1.84", "Hf -1.71 -1.52 3.82", "Si 1.66 1.77 3.74", "Si -1.66 1.77 -3.75", "Hf 1.71 -1.52 -3.83"], "highest_saddle": ["Ga 0.00 0.00 0.00", "O -1.72 -0.36 -0.48", "O 0.36 1.72 0.48", "O 0.38 -1.57 0.95", "O 1.57 -0.38 -0.95", "O -1.63 0.48 1.82", "O -0.48 1.63 -1.82", "Si 1.76 -1.76 0.00", "Hf -1.94 1.94 0.00", "Si 1.68 1.75 1.53", "Si -1.75 -1.68 -1.54", "Hf -1.85 -1.71 1.59", "Hf 1.71 1.85 -1.59", "O 1.61 0.46 2.50", "O -0.46 -1.61 -2.50", "O 2.80 1.76 0.38", "O -1.76 -2.80 -0.38", "O 2.85 -1.67 1.13", "O 1.67 -2.85 -1.13", "O -0.50 -1.59 3.36", "O 1.59 0.50 -3.36", "Si -1.69 1.68 2.96", "Si -1.68 1.69 -2.96", "Hf 1.64 -1.60 3.07", "Hf 1.60 -1.64 -3.07", "O -1.77 2.93 1.90", "O -2.93 1.76 -1.90", "O 1.61 2.94 2.59", "O -2.94 -1.61 -2.59", "O -1.71 3.86 -0.43", "O -3.86 1.71 0.43", "O -3.81 -1.56 1.08", "O 1.56 3.81 -1.08", "O -0.47 1.70 4.02", "O -1.70 0.47 -4.02"]}, "warnings_in_any_run_including_those_set_aside": {"cutoff_below_recommended": "The cutoff of 420 eV is below the recommended 500 eV.", "changed_orbitals": "An atom's p, d or f electrons moved to other orbitals or atoms between two SCF runs.", "neb_end_point": "The last end point is at least 0.476 eV higher than another geometry on the same side of the energy maximum, so the barrier from this end point is underestimated.", "lost_moment": "An atom or the cell lost its initial magnetic moment."}, "run_times": ["a first look at one charge, with several r²SCAN relaxations side by side, in our DFT code (97 atoms): 244 s on 16 vCPUs (AMD EPYC).", "a stretch of the search, which is many r²SCAN relaxations and elastic bands, in our DFT code, 2 runs (97 to 325 atoms): 2,610 to 4,749 s each on 16 vCPUs (AMD EPYC).", "r²SCAN single point, in our DFT code, 2 runs (97 atoms): 25 to 51 s each on 16 vCPUs (AMD EPYC).", "r²SCAN single point, at the higher cutoff and on the finer mesh, in our DFT code, 2 runs (325 atoms): 129 to 154 s each on 16 vCPUs (AMD EPYC).", "relaxations in r²SCAN and then in HSE06, in our DFT code (97 atoms): 101 s on 16 vCPUs (AMD EPYC).", "elastic bands in r²SCAN and then in HSE06, with their ends' relaxations, in our DFT code (97 atoms): 383 s on 16 vCPUs (AMD EPYC).", "HSE06 single point, in our DFT code (97 atoms): 65 s on 16 vCPUs (AMD EPYC).", "r²SCAN single points that test a closed shell against spin-polarised states, in our DFT code, 3 runs (97 to 325 atoms): 64 to 363 s each on 16 vCPUs (AMD EPYC)."]}